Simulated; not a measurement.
{"formula": "MgIrCu", "space_group": "Imma", "property": "Mössbauer parameters", "of": {"nucleus": "193Ir"}, "method": {"name": "r²SCAN", "program": "dft", "known_error": "These runs use the DFT code's usual PAW data, as the ground state did."}, "notes": ["The hyperfine field rests on the calculated magnetic order, leaves out its orbital and dipolar parts, which can be as large, and isn't given as a value. It has hardly been tested at this nucleus, and may be several times off.", "Spin–orbit coupling is left out, which can move the gradients at and beside Ir. In our tests it moved some heavy elements' by next to nothing, and Bi's in Bi₂Se₃ by over half.", "The gradients are those of the magnetic state, whose order, uneven filling of the orbitals or slight distortion can give a site a gradient or an asymmetry that the structure's symmetry forbids.", "The remaining notes are on the crystal's structure and ground state.", "The magnetic orders were compared without spin–orbit coupling, which is strong on Ir, and can change which is lowest."], "caution": "The crystal's structure or ground state is in some doubt; see the notes after the results.", "structure": {"cell": {"a": 4.845, "b": 5.204, "c": 7.153}, "sites": [["Mg", "4e", 0, 0.25, 0.6298], ["Ir", "4a", 0, 0, 0], ["Cu", "4c", 0.25, 0.25, 0.25]], "relaxed_in": "r²SCAN", "starting_structure": "a calculated one from the Alexandria database"}, "values": {"sites": {"Ir": {"isomer_shift_mm_per_s": 0.92, "quadrupole_splitting_mm_per_s": -4.12, "Vzz_1e21_V_per_m2": -26.6, "asymmetry": 0.11, "Vzz_axis": "at 41° to its shortest bond (to Cu)", "contact_hyperfine_field_T": null}}}, "ground_state": {"method": "r²SCAN", "program": "dft", "energy_above_hull_meV_per_atom": 43, "magnetic_order": "ferromagnetic"}, "notes_on_the_results": {"notes": ["The parameters are for atoms at rest. Velocities are for the γ ray of 73 keV. The splitting has the sign of eQVzz, for the ground level's tabulated quadrupole moment Q of +751 mb (Stone, IAEA, INDC(NDS)-0833, 2021).", "At Ir the calculation gives a contact hyperfine field of −13.6 T, counted as positive along the crystal's net spin moment.", "By Löwdin's projections in the DFT code, Ir's d orbitals hold 8.37 electrons, and dxy + dx²−y² − (dxz + dyz)/2 − dz² is +0.37, with z along the axis of Vzz. These counts move charge from anions to cations, so they compare only between sites with like neighbours, and to about 0.03 electron. A positive imbalance makes Vzz more positive, but uneven p orbitals, which aren't counted, often outweigh it.", "The isomer shift is against Ir metal, from the density at the nucleus by a straight line that is fitted to the measured shifts of 7 sites. So few sites make the known error itself unsure, and five of them are complex ions, which we calculated in salts of our own choice.", "The remaining notes are on the crystal's structure and ground state.", "DFT often gives a metal weak moments that the real one lacks, so this one's may not be real.", "Spin–orbit coupling takes the ground state's largest spin moment from 0.29 to 0.20 μB."]}, "run_times": {"this_property": ["r²SCAN single point with electric field gradients (6 atoms, 4,608 k-points, spin-polarised): 59 s on 16 vCPUs (Intel Xeon).", "r²SCAN single point with electric field gradients on a coarser k-mesh as a check (6 atoms, 2,025 k-points, spin-polarised): 2.4 min on 4 vCPUs (Intel Xeon).", "r²SCAN single point (6 atoms, 10×10×10 k-mesh, spin-polarised): 2.5 min on 4 vCPUs (Intel Xeon).", "Together these used 35 vCPU-minutes."]}}